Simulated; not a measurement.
{"title": "Selective deposition: HfCl₄ [hafnium tetrachloride] on a layer of the inhibitor EtOH [ethanol] on amorphous TiO₂ with 4.1 OH per nm²", "layer": {"each_molecule_binds_by": "EtOH + OH* → C₂H₅O* + H₂O", "molecules_in_the_full_cell": 6, "molecules_per_nm2": 4.1, "note": "The layer is taken as given here, whether or not it would form and last at a process's temperature."}, "notation": "A star marks what is bound to the surface, and an inhibitor's group is written as its formula in square brackets.", "series": [{"series": "Selective deposition: HfCl₄ [hafnium tetrachloride] on a layer of EtOH [ethanol] on each surface", "what_changes": "the surface"}, {"series": "Selective deposition: each precursor on a layer of EtOH [ethanol] on amorphous TiO₂ with 4.1 OH per nm²", "what_changes": "the precursor"}, {"series": "Selective deposition: HfCl₄ [hafnium tetrachloride] on a layer of each inhibitor on amorphous TiO₂ with 4.1 OH per nm²", "what_changes": "the inhibitor"}], "method": {"slab": "The slab is a free film of fixed area, which a learned potential quenched from the melt and r²SCAN+rVV10 relaxed. Its lower part is held, and its back is bare. r²SCAN+rVV10 chose the places of three split water molecules on top, and found none of the potential's annealed forms lower. Learned potentials proposed the layer's packing. For this record DFT relaxed all but the 47 held atoms of the slab's 153 (Ti₃₆C₁₂H₃₀O₇₅), in a periodic cell of 13.00 by 13.00 Å at 120° (1.46 nm²) that is 27.5 Å high. Those atoms and that height are the full layer's.", "dft": "Plane-wave PAW DFT, with a cutoff of 540 eV (around which the plane waves fade out), the Γ point alone, Gaussian smearing of 0.01 eV and a dipole correction. Each gas is one molecule in a box, at the same cutoff. Structures were converged on r²SCAN+rVV10's own forces, to 0.05 eV/Å, or at worst 0.1, unless a doubt says otherwise, by our optimiser, in which a learned potential only chooses the next point. Each energy is then a single point with a search for lower electronic states, magnetic ones included. The values in HSE06-D3(BJ), optB88-vdW, rev-vdW-DF2 and ωB97M-V are such single points on r²SCAN+rVV10's structures, and not those methods' own minima or saddles.", "search": "The structures were proposed by the potential PET-MAD (PET-MAD-S 1.6, learned from r²SCAN without spin), with D3(BJ) added. For binding, the whole precursor was dropped on the layer from up to 32 starts, and the lowest were briefly annealed with the layer. A reaction's own start counts as bound too, unless the potential's way in to it has a hump that would hinder it. A lower start behind such a hump is noted, or listed as a reaction if it binds by over 1.8 eV. Each search's energies count from the lowest, in DFT, of a few forms of the layer alone, among them any lower one that it had itself made. These reactions were searched, unless a note says otherwise: the sort that is fastest on the clean face and up to two others, at the roomiest places that the layer leaves, and the likeliest of a few sorts of attack on the inhibitor. For each, the precursor was lowered into the layer from up to 32 starts, held with its bonds half made, and annealed. The lowest structures were climbed to saddles, or scanned along those bonds. Where the top was low, the precursor was also drawn back out by stages, to look for a higher point on its way in. DFT then converged the best path's top and its products, but didn't follow the path between them. A saddle has a negative curvature in DFT along the reacting bonds, and may have soft unstable motions besides. Where none was reached, the top is a structure that springs held, without the springs' energy, which can lie above or below the true saddle. Where the way in has a top too, the values are for the one whose free energy at 500 K is estimated to be higher, and each rate takes whichever is higher by its own method and temperature. A second learned potential also annealed some of the best structures, and its structure is used where DFT found that clearly lower. A lower pose or path, or another reaction altogether, may exist.", "states": "All of these are r²SCAN+rVV10's, unless a key names another method. An atom's number is its place in the cell, and a bonded neighbour is any atom within about 1.3 times the sum of the covalent radii, which at a saddle can be a mere contact. Energies count from the surface before the step, with any arriving gas far away. A slab's gap and edges are those of the whole thin slab at its k-points, surface states and underside included, so they aren't the material's own. The dipole is the whole cell's, and is positive where its positive end is on top. The room above a site is the mean distance to the inhibitors' nearest heavy atom from points 1.5, 3 and 4.5 Å above it, each counted up to 6 Å. Positions are those of the precursor and the atoms that hold it, with the vacuum along +z.", "rates": "Rates are by transition-state theory, from each named method's energies on r²SCAN+rVV10's structures, with a value for each temperature. The spread is the range of the methods' logarithms. rev-vdW-DF2 and optB88-vdW are close kin, so their agreement shows little. Gases are ideal, with their translation, rigid rotation, symmetry number and spin. Vibrations from the clean face are r²SCAN+rVV10's harmonic ones for the same sort of state without the inhibitor, so they leave out any entropy that crowding takes. Estimated vibrations come from a rule of ours, which turns a gas's rigid motions into soft vibrations and is fitted to calculated ones, so their prefactors are only typical ones. On 919 calculated states, most of them outside that fit, it misses the free energy's thermal part by 12% on average (about 13-fold in a rate at 280 °C), and by far more with bulky ligands, so it's shifted to match a like calculated state where there is one. Every site is taken to cover 0.2 nm², to match the calculated one, to ignore its neighbours and to trap each molecule that strikes it while it's empty. Desorption follows from that by detailed balance. “At once” marks a constant over kT/h, about 10¹³ s⁻¹, where this theory fails and no spread is given. A reaction's rate is how fast an unreacted site is converted for good, if that were its only reaction. A product can fall back until its by-product leaves, or until a further step uses it up, which is assumed to take a second. Only the time that a site spends unreacted is counted, so a rate can exceed that step's. The rate includes the wait for a molecule, so it can't exceed the collisions, and methods that all reach that limit may still differ on the barrier. Tunnelling, other conformers and a weakly bound molecule's free gliding are left out, so the spread isn't the whole error. These are single steps on an ideal face, and not rates of growth."}, "known_errors": ["This method's transition states missed our check against measurements: r²SCAN+rVV10 put 18 of 19, mostly of small molecules on silicon and metals, lower against the gas than experiments do, and was off by 0.38 eV on average (76% of their mean size, or 3.7 decades in a rate at 250 °C), and rev-vdW-DF2 by 0.30 eV (59%). A second check judged r²SCAN+rVV10's mean errors by pass marks that we fixed beforehand. Its measurements are mostly of small molecules, and its desorptions mostly of weakly bound ones, near 200 K. The 55 free-energy barriers to desorption from metals were 22% off, mostly too high, which passes, but is no better than guessing one value for all (rev-vdW-DF2 was 30% off, mostly too low, and misses). Without Au and Ag r²SCAN+rVV10's error is 32%, which would miss. The 31 on bare oxides and graphite were 18% off, which passes (rev-vdW-DF2 was 29% off, and misses). The 20 prefactors of desorption were 1.5 decades off, mostly too high, which only just passes, but is no better than guessing one value for all. The 16 free-energy barriers to a first reaction on metals were 26% off, mostly too low, which misses (rev-vdW-DF2 was 26% off, mostly too low, and misses). The 14 free-energy barriers to a layer's decomposition on metals were 51% off, mostly too high, which misses, and is no better than guessing one value for all (rev-vdW-DF2 was 50% off, and misses). The worst was four times too high, in a perfect layer that left its fragments no free site, and 3 more layers gave no value. The 10 chances that a precursor reacts at a collision were 4.2 decades off, too high in 8, which misses, and is no better than guessing one value for all (rev-vdW-DF2 was 4.0 decades off, too high in 8, and misses). About half of those references are our estimates from the dose that saturates a face, whereas the calculation is for its best site. The 12 chances that H₂ or CH₄ reacts at a collision with a metal were 1.6 decades off, too high in 12, which passes (rev-vdW-DF2 was 1.0 decades off, too high in 10, and passes). The 43 full layers' densities were 27% off, which misses. On metals the outcome was right for 42 of 43 molecules that react on heating, and 18 of 27 that leave whole, which misses. Another 5 of its slowest cases hadn't ended. No rate was checked for a precursor of Mo, Ru or Hf, on a native oxide, or for any precursor on a layer.", "The layer is one packing in a small periodic cell, on an ideal slab, and a missing molecule repeats in every cell. A real layer has a range of gaps, and boundaries and dirt, and can spread aside to make room. A co-reactant can also change it, as by hydrolysing a silane's remaining ligands. So these numbers don't say whether a real film grows. No barrier in a layer has been checked against a measurement.", "Forty cases on layers were searched again, from another seed and with twice the effort. In r²SCAN+rVV10, 76 bound states moved by 0.06 eV on average (5% of the binding), and three were lower by 0.2 to 0.9 eV. 126 reactions' tops moved by 0.15 eV (13% of their mean distance from the gas's level): 12 were lower by 0.2 to 1.3 eV, and 14 higher by 0.2 to 1.0. So the fastest rate at 250 °C moved over a hundredfold on 17 of 75 faces. Both searches share their potentials and their rules for sites, and can miss the same path.", "Outside the rates, energies are electronic ones, extrapolated to no smearing, with no zero-point, thermal or entropy terms and no spin–orbit coupling. They hold for this slab and coverage, and the slab's size wasn't varied for this case.", "These are calculated steps on ideal slabs, and no forecast of whether or where a film grows, even where the methods agree. A rule that we built on such steps called 22 of 50 published cases of selective deposition rightly (44%), where always saying “no selectivity” gets 25."], "on_the_full_layer": {"the_layer_alone": {"room_above_the_roomiest_site_Å": 3.4, "gap_eV": {"r²SCAN+rVV10": 2.99, "HSE06-D3(BJ)": 4.15}, "band_edges_from_the_vacuum_eV": {"r²SCAN+rVV10": {"highest_filled": -6.23, "lowest_empty": -3.24}, "HSE06-D3(BJ)": {"highest_filled": -6.96, "lowest_empty": -2.81}}, "dipole_e_Å": 1.33}, "binding": {"value": {"quantity": "adsorption energy of the whole precursor, which is negative where it binds", "eV": {"r²SCAN+rVV10": -1.9, "HSE06-D3(BJ)": -1.94, "optB88-vdW": -1.8, "rev-vdW-DF2": -1.52, "ωB97M-V": -2.01}, "agreement": "The slab's 5 methods with dispersion agree on the sign, and span 0.49 eV, or 26% of r²SCAN+rVV10's value."}, "held_by": "bonding of its Hf to an inhibitor's O, bonding of its Hf to the face's O and bonding of its Cl to the face's Ti", "shortest_distances_Å": {"its Cl to the face's Ti": 2.73, "its Hf to the face's O": 2.19, "its Hf to an inhibitor's O": 2.11}, "height_of_its_Hf_above_the_undisturbed_layer's_highest_heavy_atom_Å": -0.6, "bader_charge_of_the_bound_molecule_e": -0.13, "changes_among_the_surface's_own_bonds": "Ti66–O90 formed"}, "reactions": [{"sort": "an attack at the O that anchors the inhibitor, with a ligand going to the face's Ti", "equation": "[C₂H₅O]* + HfCl₄ → Cl* + [C₂H₅O]HfCl₃", "outcome": "Its products lie above any top that was found, so it rises to them.", "doubts": ["Its way in between the inhibitors wasn't followed all the way from the gas, and may have a higher point."], "values": [{"quantity": "reaction energy with its last product in the gas, from the layer and the gas apart", "eV": {"r²SCAN+rVV10": -0.07, "HSE06-D3(BJ)": -0.08, "optB88-vdW": -0.02, "rev-vdW-DF2": -0.08, "ωB97M-V": -0.06}, "agreement": "The slab's 5 methods with dispersion agree on the sign, and span 0.06 eV, about a value near zero."}], "states": [{"state": "the surface without what leaves", "energy_eV": -0.07, "lengths_Å": {"Cl155–Ti66": 2.23}, "bonded_neighbours_Å": {"Ti66": "O38 1.79, O73 1.82, O24 1.82, Cl155 2.23", "Cl155": "Ti66 2.23"}, "bader_charges_e": {"Ti66": 2.23, "Cl155": -0.61}, "gap_eV": {"r²SCAN+rVV10": 2.97, "HSE06-D3(BJ)": 4.14}, "dipole_e_Å": 1.0}], "positions_Å": {"the surface without what leaves": "O24 6.81 8.05 15.71; O38 4.17 9.11 16.45; Ti66 5.12 7.62 16.20; O73 4.39 6.70 14.81; Cl155 5.06 6.57 18.17"}}], "not_searched": ["The layer leaves no site for exchange of its Cl with the face's O–H.", "The clean face's reaction HfCl₄ → HfCl₃* + Cl* wasn't searched here."], "rates": {"celsius": [150, 250, 350], "gas_pressure_Pa": 10, "log10_collisions_with_a_site_per_second": [4.2, 4.1, 4.1], "the_whole_molecule": {"vibrations": "estimated", "entropy_of_adsorption_J_per_mol_K_at_250_C_and_1_bar": -204, "desorption": {"log10_prefactor_per_second_at_250_C": 18.5, "arrhenius_activation_energy_eV_at_250_C": {"r²SCAN+rVV10": 1.83, "rev-vdW-DF2": 1.45, "optB88-vdW": 1.73, "HSE06-D3(BJ)": 1.87, "ωB97M-V": 1.94}, "log10_rate_constant_per_second": {"r²SCAN+rVV10": [-3.3, 0.9, 3.7], "rev-vdW-DF2": [1.2, 4.6, 6.8], "optB88-vdW": [-2.1, 1.8, 4.5], "HSE06-D3(BJ)": [-3.7, 0.5, 3.4], "ωB97M-V": [-4.6, -0.1, 2.9], "spread": [5.8, 4.7, 3.9]}}, "log10_share_of_sites_taken_if_it_did_not_react": {"r²SCAN+rVV10": [0.0, 0.0, -0.2], "rev-vdW-DF2": [0.0, -0.6, -2.7], "optB88-vdW": [0.0, 0.0, -0.6], "HSE06-D3(BJ)": [0.0, 0.0, -0.1], "ωB97M-V": [0.0, 0.0, 0.0], "spread": [0.0, 0.6, 2.7]}}, "reactions": [{"equation": "[C₂H₅O]* + HfCl₄ → Cl* + [C₂H₅O]HfCl₃, where the inhibitor's group is in square brackets", "note": "Its energy rises all the way to its products, with no transition state.", "vibrations": "estimated", "log10_chance_that_a_colliding_molecule_reacts_before_it_leaves": {"r²SCAN+rVV10": [0.0, 0.0, 0.0], "rev-vdW-DF2": [0.0, 0.0, 0.0], "optB88-vdW": [0.0, 0.0, 0.0], "HSE06-D3(BJ)": [0.0, 0.0, 0.0], "ωB97M-V": [0.0, 0.0, 0.0], "spread": [0.0, 0.0, 0.0]}, "log10_rate_per_site_per_second": {"r²SCAN+rVV10": [-0.6, 3.3, 4.1], "rev-vdW-DF2": [3.8, 4.1, 4.1], "optB88-vdW": [-0.1, 3.7, 4.1], "HSE06-D3(BJ)": [-1.0, 3.0, 4.1], "ωB97M-V": [-2.0, 2.3, 4.0], "spread": [5.8, 1.8, 0.1]}}]}}, "on_the_layer_with_one_molecule_missing": {"the_layer_alone": {"room_above_the_roomiest_site_Å": 3.4, "gap_eV": {"r²SCAN+rVV10": 3.01, "HSE06-D3(BJ)": 4.18}, "band_edges_from_the_vacuum_eV": {"r²SCAN+rVV10": {"highest_filled": -6.4, "lowest_empty": -3.39}, "HSE06-D3(BJ)": {"highest_filled": -7.15, "lowest_empty": -2.97}}, "dipole_e_Å": 1.25}, "binding": {"value": {"quantity": "adsorption energy of the whole precursor, which is negative where it binds", "eV": {"r²SCAN+rVV10": -2.1, "HSE06-D3(BJ)": -2.14, "optB88-vdW": -1.98, "rev-vdW-DF2": -1.73, "ωB97M-V": -2.21}, "agreement": "The slab's 5 methods with dispersion agree on the sign, and span 0.48 eV, or 23% of r²SCAN+rVV10's value."}, "held_by": "bonding of its Hf to an inhibitor's O, bonding of its Hf to the face's O and bonding of its Cl to the face's Ti", "shortest_distances_Å": {"its Cl to the face's Ti": 2.63, "its Hf to the face's O": 2.15, "its Hf to an inhibitor's O": 2.12}, "height_of_its_Hf_above_the_undisturbed_layer's_highest_heavy_atom_Å": -0.4, "bader_charge_of_the_bound_molecule_e": -0.12, "changes_among_the_surface's_own_bonds": "Ti66–O90 formed"}, "reactions": [{"sort": "exchange of its Cl with the face's O–H", "equation": "O–H* + HfCl₄ → O–HfCl₃* + HCl"}, {"sort": "an attack at the O that anchors the inhibitor, with a ligand going to the face's Ti", "equation": "[C₂H₅O]* + HfCl₄ → Cl* + [C₂H₅O]HfCl₃"}], "not_searched": ["The clean face's reaction HfCl₄ → HfCl₃* + Cl* wasn't searched here."], "rates": {"celsius": [150, 250, 350], "gas_pressure_Pa": 10, "log10_collisions_with_a_site_per_second": [4.2, 4.1, 4.1], "the_whole_molecule": {"vibrations": "estimated", "entropy_of_adsorption_J_per_mol_K_at_250_C_and_1_bar": -190, "desorption": {"log10_prefactor_per_second_at_250_C": 17.8, "arrhenius_activation_energy_eV_at_250_C": {"r²SCAN+rVV10": 2.09, "rev-vdW-DF2": 1.72, "optB88-vdW": 1.98, "HSE06-D3(BJ)": 2.13, "ωB97M-V": 2.2}, "log10_rate_constant_per_second": {"r²SCAN+rVV10": [-7.1, -2.3, 0.9], "rev-vdW-DF2": [-2.7, 1.2, 3.9], "optB88-vdW": [-5.8, -1.2, 1.8], "HSE06-D3(BJ)": [-7.6, -2.7, 0.6], "ωB97M-V": [-8.4, -3.4, 0.0], "spread": [5.7, 4.6, 3.9]}}, "log10_share_of_sites_taken_if_it_did_not_react": {"r²SCAN+rVV10": [0.0, 0.0, 0.0], "rev-vdW-DF2": [0.0, 0.0, -0.2], "optB88-vdW": [0.0, 0.0, 0.0], "HSE06-D3(BJ)": [0.0, 0.0, 0.0], "ωB97M-V": [0.0, 0.0, 0.0], "spread": [0.0, 0.0, 0.2]}}, "reactions": [{"equation": "O–H* + HfCl₄ → O–HfCl₃* + HCl"}, {"equation": "[C₂H₅O]* + HfCl₄ → Cl* + [C₂H₅O]HfCl₃, where the inhibitor's group is in square brackets", "note": "Its energy rises all the way to its products, with no transition state. By r²SCAN+rVV10 at 150 °C its product mostly falls back, so its rate rests on the assumed further step, and would be higher if that is quicker.", "vibrations": "estimated", "log10_rate_per_site_per_second_if_it_were_the_only_reaction": {"r²SCAN+rVV10": [-2.5, 0.4, 3.3], "rev-vdW-DF2": [0.6, 3.9, 4.1], "optB88-vdW": [-2.0, 1.2, 3.8], "HSE06-D3(BJ)": [-2.1, 0.2, 3.2], "ωB97M-V": [-2.7, -0.7, 2.5], "spread": [3.3, 4.6, 1.6]}}]}}, "notes_on_the_results": {"doubts": ["This is one patch of 1.5 nm² of one glass, whose sites differ from each other and from other patches'. It has a hollow about 5 Å deep. In r²SCAN+rVV10 its three water molecules gain 1.35, 1.05 and 0.44 eV in turn, so the last is too weakly bound to stay even in moist air, and the second would probably desorb in a hot, dry reactor."]}, "run_times": ["annealing of the layer with the learned potential PET-MAD and D3(BJ), 2 runs (147 to 153 atoms): 309 to 655 s each on 16 vCPUs (Intel Xeon).", "search for the precursor's poses on the layer with the learned potential PET-MAD and D3(BJ), 2 runs (152 to 158 atoms): 817 to 914 s each on 16 vCPUs (AMD EPYC, Intel Xeon).", "search for the precursor's reaction in the layer with the learned potential PET-MAD and D3(BJ), 3 runs (152 to 158 atoms): 2,621 to 3,103 s each on 16 vCPUs (AMD EPYC).", "r²SCAN+rVV10 relaxation of a molecule in the DFT code, with the learned potential PET-MAD choosing the steps, 4 runs (2 to 12 atoms): 15 to 122 s each on 8 vCPUs (AMD EPYC, Intel Xeon).", "r²SCAN+rVV10 single point of a molecule in the DFT code, with a search for lower electronic states, 4 runs (2 to 12 atoms): 16 to 129 s each on 8 vCPUs (AMD EPYC, Intel Xeon).", "r²SCAN+rVV10 relaxation, with the learned potential PET-MAD choosing the steps, 18 runs (140 to 158 atoms): 34 to 299 s each on 16 vCPUs (AMD EPYC, Intel Xeon).", "anneals by molecular dynamics, and relaxations with a learned potential, and not DFT, 5 runs (152 to 158 atoms): 60 to 244 s each on one shared H100.", "r²SCAN+rVV10 single point, with a search for lower electronic states, 13 runs (140 to 158 atoms): 103 to 622 s each on 16 vCPUs (AMD EPYC, Intel Xeon).", "r²SCAN+rVV10 held relaxation, with the learned potential PET-MAD choosing the steps, 5 runs (152 to 158 atoms): 41 to 263 s each on 16 vCPUs (AMD EPYC, Intel Xeon).", "rev-vdW-DF2 single point, with a search for lower electronic states, 2 runs (147 to 153 atoms): 47 to 58 s each on 16 vCPUs (AMD EPYC).", "optB88-vdW single point, with a search for lower electronic states, 2 runs (147 to 153 atoms): 73 to 352 s each on 16 vCPUs (Intel Xeon).", "HSE06-D3(BJ) single point, with a search for lower electronic states, 2 runs (147 to 153 atoms): 428 to 1,496 s each on 16 vCPUs (AMD EPYC, Intel Xeon).", "ωB97M-V single point, with a search for lower electronic states, 2 runs (147 to 153 atoms): 1,275 to 1,467 s each on 16 vCPUs (AMD EPYC).", "rev-vdW-DF2 single point of a molecule in the DFT code, with a search for lower electronic states, 4 runs (2 to 12 atoms): 15 to 60 s each on 8 vCPUs (AMD EPYC, Intel Xeon).", "optB88-vdW single point of a molecule in the DFT code, with a search for lower electronic states, 4 runs (2 to 12 atoms): 11 to 61 s each on 8 vCPUs (AMD EPYC, Intel Xeon).", "HSE06-D3(BJ) single point of a molecule in the DFT code, with a search for lower electronic states, 2 runs (2 to 5 atoms): 14 to 31 s each on 8 vCPUs (AMD EPYC).", "ωB97M-V single point of a molecule in the DFT code, with a search for lower electronic states, 2 runs (2 to 5 atoms): 35 to 54 s each on 8 vCPUs (AMD EPYC).", "HSE06-D3(BJ) single point of a molecule in the DFT code, with a search for lower electronic states, 2 runs (12 atoms): 35 to 42 s each on 16 vCPUs (AMD EPYC).", "ωB97M-V single point of a molecule in the DFT code, with a search for lower electronic states, 2 runs (12 atoms): 81 to 133 s each on 16 vCPUs (AMD EPYC).", "rev-vdW-DF2 single points on 4 structures in the DFT code, with a search for lower electronic states (158 atoms): 224 s on 16 vCPUs (AMD EPYC).", "optB88-vdW single points on 4 structures in the DFT code, with a search for lower electronic states (158 atoms): 223 s on 16 vCPUs (AMD EPYC).", "HSE06-D3(BJ) single points on 4 structures in the DFT code, with a search for lower electronic states (158 atoms): 4,397 s on 16 vCPUs (Intel Xeon).", "ωB97M-V single points on 4 structures in the DFT code, with a search for lower electronic states (158 atoms): 6,323 s on 16 vCPUs (AMD EPYC).", "rev-vdW-DF2 single points on 7 structures in the DFT code, with a search for lower electronic states (152 atoms): 360 s on 16 vCPUs (AMD EPYC).", "optB88-vdW single points on 7 structures in the DFT code, with a search for lower electronic states (152 atoms): 1,160 s on 16 vCPUs (Intel Xeon).", "HSE06-D3(BJ) single points on 7 structures in the DFT code, with a search for lower electronic states (152 atoms): 2,825 s on 16 vCPUs (AMD EPYC).", "ωB97M-V single points on 7 structures in the DFT code, with a search for lower electronic states (152 atoms): 16,590 s on 16 vCPUs (Intel Xeon)."]}